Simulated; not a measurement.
{"formula": "BaGa2GeS6", "space_group": "P1", "property": "band gap under pressure", "method": {"name": "r²SCAN, from cells of slightly less and more volume with the shape and atoms relaxed, at 0 K", "program": "dft", "known_error": "In our tests of r²SCAN on nine mostly stiff crystals without moments, the gap's dE/d ln V was on average 1.0 eV from the measured one and its dE/dP 7 meV per GPa, though a soft crystal's error per GPa can be many times that."}, "notes": ["The remaining notes are on the crystal's structure and ground state.", "The gap in r²SCAN is typically 20 to 30% too narrow, by our tests."], "caution": "Some of these results are doubtful; see the notes after them.", "structure": {"cell": {"a": 6.245, "b": 6.287, "c": 6.389, "alpha": 99.55, "beta": 102.36, "gamma": 99.21}, "sites": [["Ba", "1a", 0, 0, 0], ["Ga", "1a", 0.2026, 0.4759, 0.5876], ["Ga", "1a", 0.4652, 0.6126, 0.174], ["Ge", "1a", 0.6181, 0.1887, 0.4479], ["S", "1a", 0.1296, 0.5603, 0.2535], ["S", "1a", 0.2946, 0.1356, 0.5388], ["S", "1a", 0.4277, 0.7439, 0.8619], ["S", "1a", 0.5659, 0.2763, 0.1216], ["S", "1a", 0.748, 0.8777, 0.4159], ["S", "1a", 0.8837, 0.4138, 0.7164]], "relaxed_in": "r²SCAN", "starting_structure": "a calculated one from the Materials Project"}, "values": {"gap_slope_with_pressure_meV_per_GPa": -57.2, "gap_slope_with_log_volume_eV": 2.01, "least_direct_gap_slope_with_log_volume_eV": null, "hydrostatic_bulk_modulus_GPa": 35.1}, "ground_state": {"method": "r²SCAN", "program": "dft", "energy_above_hull_meV_per_atom": 0, "band_gap_eV": 3.18, "magnetic_order": "none"}, "notes_on_the_results": {"notes": ["With 2% less and more volume (steps of 0.02 in ln V), and the shape and atoms relaxed, the pressure changes by +0.74 and −0.66 GPa, which is a bulk modulus of 35.1 GPa. Each 1% of volume changes a by 0.33%, b by 0.31% and c by 0.41%, and the angles too.", "The r²SCAN gap changes by −39 meV when squeezed and by +41 meV when stretched, so dE/d ln V is 2.01 eV and dE/dP is −57.2 meV per GPa.", "The least direct gap changes by −46 meV when squeezed and by +36 meV when stretched. Those make no single slope. The squeezed side alone gives a dE/d ln V of 2.28 eV and the stretched side 1.79, and neither counts as a result."]}, "run_times": {"this_property": ["r²SCAN relaxation in a fixed cell, 11 runs (10 atoms, 180 k-points): from 20 s (2 steps) to 53 s (5 steps) on 16 vCPUs (AMD EPYC), summing to 6.1 min.", "r²SCAN single point with band energies, 3 runs (10 atoms, 48 k-points): from 11 s (bands at 79 k-points) to 16 s (bands at 80 k-points) on 16 vCPUs (AMD EPYC), summing to 38 s.", "Together these used 1.8 vCPU-hours."]}}